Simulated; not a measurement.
{"material": "amorphous Er₂Ti₂O₇ on 4H-SiC", "family": "amorphous insulators on GaN and silicon carbide", "design": {"channel": "4H-SiC", "host": "Ti", "guest": "Er", "share": 0.5, "nitrogen": 0}, "what": "one periodic stack of amorphous Er₂Ti₂O₇ and 4H-SiC(0001), with two interfaces", "formula": "Er18Ti18C120H24O75Si120", "method": "Quenched from the melt with the learned potential PET-MAD, and partly relaxed in r²SCAN (our DFT code) with the channel's inner planes held. The barriers use this stack's line-up, HSE06 edges for the channel, and dielectric-dependent PBE0 edges for the vibrating glass. The channel is two mirrored halves, whose backs are capped with hydrogen and face each other across a gap.", "check_against_measurements": {"summary": "Barriers for holes were compared with 18 photoemission values from three groups, mostly of simple oxides on GaN. A change of insulator within one group's values was 0.63 eV off, against 1.03 eV for predicting no change, but among the metal oxides alone it was hardly better than predicting no change. Barriers for electrons failed the same check (1.6 eV off, no better than no change), and oxynitrides, the interface's own dipole and the other properties are unchecked.", "properties": {"barrier for holes": {"bar": "missed, with an error in a change of 0.63 eV, where 0.5 was allowed and predicting no change gives 1.03", "least_change_taken_as_resolved": "0.65 eV"}}, "failed": {"barrier for electrons": "an error in a change of 1.63 eV, against a bar of 0.50 and 1.60 for predicting no change"}}, "known_limit": "Against 12 measured cases on GaN and SiC, ten of this method's conduction edges were within about 0.8 eV, as often high as low. MgO's was about 3 eV too low, and that of an oxide of Al and Ti 1.5 eV too high. So a change in the barrier for electrons between insulators was no better than predicting none. Where our DFT code holds a lanthanide's 4f shell in the core, it uses pslibrary's PAW files with an added f projector. That projector was set by agreement with VASP, so a repeat in VASP isn't wholly independent.", "caveats": ["The learned potential treated Er as Y. DFT has Er with its 4f shell in the core, so the edges leave out any 4f levels.", "By our own rule, a cell is partly crystallised if its cations' strongest Bragg peak is over half a perfect crystal's. Glassy ones have 0.15 to 0.4 of it, and some lie between.", "The hybrid's gaps of these glasses can miss those of real films by about 2 eV either way. Silica's is 9.9 eV against a measured 8.9 (Afanas'ev and Stesmans, 2000), and MgO's barriers on GaN are 2.3 eV for holes and 0.1 for electrons, against a measured 1.2 and 2.8 (Supardan and colleagues, 2019)."], "quench_ps": 14.1, "partly_crystallised": false, "strongest_bragg_peak_of_the_cations": 0.248, "barriers_ev": {"electrons": -0.174, "holes": 2.4}, "r2scan_gap_at_one_k_point_ev": 1.415, "largest_force_left_ev_angstrom": 0.092, "structure_from_learned_potential": {"lattice_angstrom": [[9.228, 5.328, 0.0], [-9.228, 5.328, 0.0], [0.0, 0.0, 44.183]], "sites_fractional": [["Si", 0.0025, 0.5029, 0.6204], ["Si", 0.168, 0.838, 0.6225], ["Si", 0.9964, 0.9984, 0.6223], ["Si", 0.171, 0.3364, 0.6197], ["Si", 0.3354, 0.6689, 0.6186], ["Si", 0.3348, 0.1704, 0.621], ["Si", 0.504, 0.5018, 0.6189], ["Si", 0.6606, 0.8312, 0.6206], ["Si", 0.503, 0.0001, 0.6204], ["Si", 0.6677, 0.3356, 0.6195], ["Si", 0.8329, 0.6667, 0.6212], ["Si", 0.8363, 0.1765, 0.62], ["C", 0.1673, 0.6706, 0.6068], ["C", 0.3349, 0.0028, 0.6072], ["C", 0.1651, 0.1652, 0.6069], ["C", 0.3364, 0.5016, 0.6052], ["C", 0.5003, 0.8348, 0.6047], ["C", 0.5007, 0.3337, 0.6053], ["C", 0.669, 0.6694, 0.606], ["C", 0.8312, 0.0026, 0.6077], ["C", 0.6678, 0.1695, 0.6059], ["C", 0.8352, 0.5023, 0.606], ["C", 0.9996, 0.8339, 0.6072], ["C", 0.0046, 0.3378, 0.6058], ["Si", 0.1664, 0.6677, 0.5637], ["Si", 0.3333, 0.0004, 0.564], ["Si", 0.1661, 0.1658, 0.5638], ["Si", 0.3339, 0.5001, 0.5629], ["Si", 0.5002, 0.8337, 0.5628], ["Si", 0.4998, 0.3329, 0.563], ["Si", 0.6673, 0.6674, 0.5633], ["Si", 0.8329, 0.0004, 0.5641], ["Si", 0.6666, 0.167, 0.5633], ["Si", 0.8337, 0.5007, 0.5634], ["Si", 1.0, 0.8334, 0.5641], ["Si", 0.0008, 0.3341, 0.5632], ["C", 0.1667, 0.5, 0.5491], ["C", 0.3333, 0.8333, 0.5491], ["C", 0.1667, 1.0, 0.5491], ["C", 0.3333, 0.3333, 0.5491], ["C", 0.5, 0.6667, 0.5491], ["C", 0.5, 0.1667, 0.5491], ["C", 0.6667, 0.5, 0.5491], ["C", 0.8333, 0.8333, 0.5491], ["C", 0.6667, 1.0, 0.5491], ["C", 0.8333, 0.3333, 0.5491], ["C", 0.0, 0.6667, 0.5491], ["C", 0.0, 0.1667, 0.5491], ["Si", 0.1667, 0.5, 0.5063], ["Si", 0.3333, 0.8333, 0.5063], ["Si", 0.1667, 1.0, 0.5063], ["Si", 0.3333, 0.3333, 0.5063], ["Si", 0.5, 0.6667, 0.5063], ["Si", 0.5, 0.1667, 0.5063], ["Si", 0.6667, 0.5, 0.5063], ["Si", 0.8333, 0.8333, 0.5063], ["Si", 0.6667, 1.0, 0.5063], ["Si", 0.8333, 0.3333, 0.5063], ["Si", 0.0, 0.6667, 0.5063], ["Si", 0.0, 0.1667, 0.5063], ["C", 0.1667, 0.6667, 0.492], ["C", 0.3333, 0.0, 0.492], ["C", 0.1667, 0.1667, 0.492], ["C", 0.3333, 0.5, 0.492], ["C", 0.5, 0.8333, 0.492], ["C", 0.5, 0.3333, 0.492], ["C", 0.6667, 0.6667, 0.492], ["C", 0.8333, 0.0, 0.492], ["C", 0.6667, 0.1667, 0.492], ["C", 0.8333, 0.5, 0.492], ["C", 0.0, 0.8333, 0.492], ["C", 0.0, 0.3333, 0.492], ["Si", 0.1667, 0.6667, 0.4493], ["Si", 0.3333, 0.0, 0.4493], ["Si", 0.1667, 0.1667, 0.4493], ["Si", 0.3333, 0.5, 0.4493], ["Si", 0.5, 0.8333, 0.4493], ["Si", 0.5, 0.3333, 0.4493], ["Si", 0.6667, 0.6667, 0.4493], ["Si", 0.8333, 0.0, 0.4493], ["Si", 0.6667, 0.1667, 0.4493], ["Si", 0.8333, 0.5, 0.4493], ["Si", 0.0, 0.8333, 0.4493], ["Si", 0.0, 0.3333, 0.4493], ["C", 1.0, 0.5, 0.4352], ["C", 0.1667, 0.8333, 0.4352], ["C", 0.0, 0.0, 0.4352], ["C", 0.1667, 0.3333, 0.4352], ["C", 0.3333, 0.6667, 0.4352], ["C", 0.3333, 0.1667, 0.4352], ["C", 0.5, 0.5, 0.4352], ["C", 0.6667, 0.8333, 0.4352], ["C", 0.5, 1.0, 0.4352], ["C", 0.6667, 0.3333, 0.4352], ["C", 0.8333, 0.6667, 0.4352], ["C", 0.8333, 0.1667, 0.4352], ["Si", 1.0, 0.5, 0.3923], ["Si", 0.1667, 0.8333, 0.3923], ["Si", 0.0, 0.0, 0.3923], ["Si", 0.1667, 0.3333, 0.3923], ["Si", 0.3333, 0.6667, 0.3923], ["Si", 0.3333, 0.1667, 0.3923], ["Si", 0.5, 0.5, 0.3923], ["Si", 0.6667, 0.8333, 0.3923], ["Si", 0.5, 1.0, 0.3923], ["Si", 0.6667, 0.3333, 0.3923], ["Si", 0.8333, 0.6667, 0.3923], ["Si", 0.8333, 0.1667, 0.3923], ["C", 0.1667, 0.6667, 0.378], ["C", 0.3333, 0.0, 0.378], ["C", 0.1667, 0.1667, 0.378], ["C", 0.3333, 0.5, 0.378], ["C", 0.5, 0.8333, 0.378], ["C", 0.5, 0.3333, 0.378], ["C", 0.6667, 0.6667, 0.378], ["C", 0.8333, 0.0, 0.378], ["C", 0.6667, 0.1667, 0.378], ["C", 0.8333, 0.5, 0.378], ["C", 0.0, 0.8333, 0.378], ["C", 0.0, 0.3333, 0.378], ["H", 0.1667, 0.6667, 0.3538], ["H", 0.3333, 0.0, 0.3538], ["H", 0.1667, 0.1667, 0.3538], ["H", 0.3333, 0.5, 0.3538], ["H", 0.5, 0.8333, 0.3538], ["H", 0.5, 0.3333, 0.3538], ["H", 0.6667, 0.6667, 0.3538], ["H", 0.8333, 0.0, 0.3538], ["H", 0.6667, 0.1667, 0.3538], ["H", 0.8333, 0.5, 0.3538], ["H", 0.0, 0.8333, 0.3538], ["H", 0.0, 0.3333, 0.3538], ["Si", 0.9988, 0.4989, 0.9999], ["Si", 0.1641, 0.8317, 0.0004], ["Si", 0.001, 0.0006, 0.9995], ["Si", 0.1676, 0.333, 0.0006], ["Si", 0.3307, 0.6619, 0.9998], ["Si", 0.3307, 0.1633, 0.0005], ["Si", 0.5014, 0.5036, 0.9984], ["Si", 0.6685, 0.8374, 0.9979], ["Si", 0.4989, 0.9992, 0.9995], ["Si", 0.6666, 0.3382, 0.9988], ["Si", 0.8318, 0.6688, 0.9987], ["Si", 0.8267, 0.1697, 0.9997], ["C", 0.1656, 0.6657, 0.014], ["C", 0.3319, 0.9977, 0.0142], ["C", 0.1657, 0.166, 0.0144], ["C", 0.334, 0.4992, 0.0144], ["C", 0.4992, 0.8319, 0.013], ["C", 0.4981, 0.3345, 0.0131], ["C", 0.6662, 0.6696, 0.0132], ["C", 0.8338, 0.0032, 0.0129], ["C", 0.6621, 0.1685, 0.0143], ["C", 0.8338, 0.5023, 0.0136], ["C", 0.9989, 0.8341, 0.014], ["C", 0.999, 0.3328, 0.0138], ["Si", 0.1664, 0.6665, 0.0569], ["Si", 0.3333, 0.9996, 0.057], ["Si", 0.1663, 0.1664, 0.0571], ["Si", 0.3339, 0.5, 0.057], ["Si", 0.5001, 0.8329, 0.0564], ["Si", 0.4998, 0.3338, 0.0564], ["Si", 0.6664, 0.6673, 0.0563], ["Si", 0.8333, 0.0003, 0.0563], ["Si", 0.6657, 0.1671, 0.0568], ["Si", 0.8334, 0.5004, 0.0566], ["Si", 0.9996, 0.8334, 0.0568], ["Si", 0.9996, 0.3332, 0.0568], ["C", 0.1667, 0.5, 0.0711], ["C", 0.3333, 0.8333, 0.0711], ["C", 0.1667, 1.0, 0.0711], ["C", 0.3333, 0.3333, 0.0711], ["C", 0.5, 0.6667, 0.0711], ["C", 0.5, 0.1667, 0.0711], ["C", 0.6667, 0.5, 0.0711], ["C", 0.8333, 0.8333, 0.0711], ["C", 0.6667, 1.0, 0.0711], ["C", 0.8333, 0.3333, 0.0711], ["C", 0.0, 0.6667, 0.0711], ["C", 0.0, 0.1667, 0.0711], ["Si", 0.1667, 0.5, 0.114], ["Si", 0.3333, 0.8333, 0.114], ["Si", 0.1667, 1.0, 0.114], ["Si", 0.3333, 0.3333, 0.114], ["Si", 0.5, 0.6667, 0.114], ["Si", 0.5, 0.1667, 0.114], ["Si", 0.6667, 0.5, 0.114], ["Si", 0.8333, 0.8333, 0.114], ["Si", 0.6667, 1.0, 0.114], ["Si", 0.8333, 0.3333, 0.114], ["Si", 0.0, 0.6667, 0.114], ["Si", 0.0, 0.1667, 0.114], ["C", 0.1667, 0.6667, 0.1282], ["C", 0.3333, 0.0, 0.1282], ["C", 0.1667, 0.1667, 0.1282], ["C", 0.3333, 0.5, 0.1282], ["C", 0.5, 0.8333, 0.1282], ["C", 0.5, 0.3333, 0.1282], ["C", 0.6667, 0.6667, 0.1282], ["C", 0.8333, 0.0, 0.1282], ["C", 0.6667, 0.1667, 0.1282], ["C", 0.8333, 0.5, 0.1282], ["C", 0.0, 0.8333, 0.1282], ["C", 0.0, 0.3333, 0.1282], ["Si", 0.1667, 0.6667, 0.171], ["Si", 0.3333, 0.0, 0.171], ["Si", 0.1667, 0.1667, 0.171], ["Si", 0.3333, 0.5, 0.171], ["Si", 0.5, 0.8333, 0.171], ["Si", 0.5, 0.3333, 0.171], ["Si", 0.6667, 0.6667, 0.171], ["Si", 0.8333, 0.0, 0.171], ["Si", 0.6667, 0.1667, 0.171], ["Si", 0.8333, 0.5, 0.171], ["Si", 0.0, 0.8333, 0.171], ["Si", 0.0, 0.3333, 0.171], ["C", 1.0, 0.5, 0.1851], ["C", 0.1667, 0.8333, 0.1851], ["C", 0.0, 0.0, 0.1851], ["C", 0.1667, 0.3333, 0.1851], ["C", 0.3333, 0.6667, 0.1851], ["C", 0.3333, 0.1667, 0.1851], ["C", 0.5, 0.5, 0.1851], ["C", 0.6667, 0.8333, 0.1851], ["C", 0.5, 1.0, 0.1851], ["C", 0.6667, 0.3333, 0.1851], ["C", 0.8333, 0.6667, 0.1851], ["C", 0.8333, 0.1667, 0.1851], ["Si", 1.0, 0.5, 0.2279], ["Si", 0.1667, 0.8333, 0.2279], ["Si", 0.0, 0.0, 0.2279], ["Si", 0.1667, 0.3333, 0.2279], ["Si", 0.3333, 0.6667, 0.2279], ["Si", 0.3333, 0.1667, 0.2279], ["Si", 0.5, 0.5, 0.2279], ["Si", 0.6667, 0.8333, 0.2279], ["Si", 0.5, 1.0, 0.2279], ["Si", 0.6667, 0.3333, 0.2279], ["Si", 0.8333, 0.6667, 0.2279], ["Si", 0.8333, 0.1667, 0.2279], ["C", 0.1667, 0.6667, 0.2422], ["C", 0.3333, 0.0, 0.2422], ["C", 0.1667, 0.1667, 0.2422], ["C", 0.3333, 0.5, 0.2422], ["C", 0.5, 0.8333, 0.2422], ["C", 0.5, 0.3333, 0.2422], ["C", 0.6667, 0.6667, 0.2422], ["C", 0.8333, 0.0, 0.2422], ["C", 0.6667, 0.1667, 0.2422], ["C", 0.8333, 0.5, 0.2422], ["C", 0.0, 0.8333, 0.2422], ["C", 0.0, 0.3333, 0.2422], ["H", 0.1667, 0.6667, 0.2664], ["H", 0.3333, 0.0, 0.2664], ["H", 0.1667, 0.1667, 0.2664], ["H", 0.3333, 0.5, 0.2664], ["H", 0.5, 0.8333, 0.2664], ["H", 0.5, 0.3333, 0.2664], ["H", 0.6667, 0.6667, 0.2664], ["H", 0.8333, 0.0, 0.2664], ["H", 0.6667, 0.1667, 0.2664], ["H", 0.8333, 0.5, 0.2664], ["H", 0.0, 0.8333, 0.2664], ["H", 0.0, 0.3333, 0.2664], ["O", 0.7523, 0.6506, 0.7221], ["O", 0.4961, 0.9946, 0.9623], ["Er", 0.3737, 0.0205, 0.6889], ["Ti", 0.7346, 0.7993, 0.7404], ["Er", 0.9909, 0.8196, 0.6938], ["O", 0.861, 0.4116, 0.8319], ["Ti", 0.5016, 0.3347, 0.8045], ["O", 0.0118, 0.0028, 0.9616], ["Ti", 0.3198, 0.5872, 0.8754], ["Er", 0.6142, 0.1814, 0.9306], ["Er", 0.3282, 0.8122, 0.9324], ["Ti", 0.3393, 0.3549, 0.6806], ["O", 0.2799, 0.7608, 0.812], ["O", 0.9775, 0.9839, 0.6593], ["O", 0.8011, 0.4045, 0.8945], ["O", 0.3997, 0.5546, 0.704], ["O", 0.8641, 0.2035, 0.7144], ["Er", 0.0744, 0.5558, 0.8087], ["O", 0.5876, 0.2098, 0.7934], ["O", 0.652, 0.4862, 0.7724], ["O", 0.0161, 0.3027, 0.9147], ["O", 0.1766, 0.338, 0.9632], ["O", 0.031, 0.6845, 0.7303], ["O", 0.4664, 0.6031, 0.8551], ["Ti", 0.1896, 0.1159, 0.7455], ["O", 0.1433, 0.607, 0.9111], ["O", 0.8062, 0.447, 0.708], ["O", 0.0302, 0.1495, 0.8515], ["O", 0.1922, 0.3424, 0.6565], ["O", 0.23, 0.6065, 0.7651], ["O", 0.8311, 0.7917, 0.8351], ["O", 0.7676, 0.8874, 0.8974], ["O", 0.8235, 0.6558, 0.6588], ["O", 0.1103, 0.0126, 0.7843], ["Er", 0.3212, 0.0972, 0.8729], ["O", 0.1553, 0.4875, 0.8507], ["O", 0.4375, 0.9326, 0.768], ["Er", 0.5967, 0.9457, 0.8624], ["O", 0.5147, 0.4932, 0.6558], ["O", 0.8444, 0.2016, 0.657], ["O", 0.8302, 0.6725, 0.9622], ["O", 0.3331, 0.006, 0.9159], ["O", 0.6157, 0.4491, 0.836], ["O", 0.3449, 0.1976, 0.8266], ["Er", 0.1535, 0.2386, 0.8111], ["O", 0.5098, 0.9953, 0.6568], ["Ti", 0.135, 0.4628, 0.9357], ["Ti", 0.5903, 0.1109, 0.7567], ["O", 0.1601, 0.8306, 0.9627], ["O", 0.3164, 0.6445, 0.9627], ["Ti", 0.8379, 0.5579, 0.7548], ["O", 0.997, 0.4936, 0.6575], ["O", 0.9602, 0.6769, 0.7893], ["O", 0.0317, 0.8309, 0.9096], ["O", 0.9023, 0.9375, 0.7214], ["O", 0.1176, 0.9139, 0.8375], ["O", 0.4994, 0.2956, 0.8968], ["Er", 0.347, 0.3234, 0.9332], ["O", 0.3414, 0.1864, 0.6586], ["O", 0.7233, 0.1133, 0.8987], ["Ti", 0.4199, 0.7671, 0.7854], ["O", 0.7707, 0.1406, 0.7675], ["Ti", 0.9016, 0.3642, 0.6885], ["Er", 0.8083, 0.0126, 0.6854], ["O", 0.8826, 0.4227, 0.7651], ["Ti", 0.6784, 0.4823, 0.6839], ["Er", 0.9174, 0.6015, 0.9277], ["Ti", 0.1736, 0.6389, 0.7286], ["Er", 0.9271, 0.2955, 0.8693], ["Ti", 0.9631, 0.2867, 0.7509], ["O", 0.7153, 0.5954, 0.8993], ["O", 0.812, 0.8152, 0.7783], ["Er", 0.9604, 0.9312, 0.8719], ["O", 0.3984, 0.4322, 0.7974], ["O", 0.6424, 0.8217, 0.6577], ["Er", 0.6171, 0.6586, 0.813], ["O", 0.8051, 0.1726, 0.9631], ["O", 0.1902, 0.9863, 0.7193], ["O", 0.9995, 0.3212, 0.7976], ["O", 0.3143, 0.1486, 0.9634], ["O", 0.3468, 0.6704, 0.6549], ["O", 0.2494, 0.2655, 0.7146], ["O", 0.3156, 0.4862, 0.9099], ["Ti", 0.9681, 0.8408, 0.8048], ["O", 0.4401, 0.014, 0.8504], ["O", 0.3657, 0.2141, 0.7638], ["Ti", 0.6656, 0.4388, 0.8776], ["Ti", 0.4625, 0.7317, 0.6883], ["O", 0.1616, 0.1156, 0.9075], ["Er", 0.4425, 0.4567, 0.746], ["Ti", 0.1515, 0.9774, 0.9352], ["O", 0.0908, 0.2255, 0.7581], ["Ti", 0.791, 0.2566, 0.8068], ["O", 0.0051, 0.4951, 0.9621], ["O", 0.0631, 0.4457, 0.7168], ["O", 0.1681, 0.8523, 0.6595], ["O", 0.6796, 0.8517, 0.9605], ["O", 0.7632, 0.1311, 0.8352], ["O", 0.5535, 0.8274, 0.8153], ["Er", 0.3204, 0.9852, 0.8075], ["O", 0.6748, 0.3474, 0.6567], ["O", 0.5303, 0.6858, 0.7647], ["O", 0.6705, 0.3502, 0.962], ["O", 0.5018, 0.5096, 0.9609], ["Er", 0.8678, 0.0645, 0.9319], ["O", 0.4482, 0.7754, 0.8962], ["O", 0.6257, 0.8561, 0.7149], ["Er", 0.6024, 0.6974, 0.9234], ["O", 0.5569, 0.1405, 0.7204], ["O", 0.3308, 0.7819, 0.7077], ["O", 0.5182, 0.3851, 0.7055]]}, "structure_after_r2scan": {"lattice_angstrom": [[9.228, 5.328, 0.0], [-9.228, 5.328, 0.0], [0.0, 0.0, 44.183]], "sites_fractional": [["Si", 0.0027, 0.4996, 0.6206], ["Si", 0.1693, 0.8356, 0.6226], ["Si", 0.9967, 0.9951, 0.6226], ["Si", 0.1721, 0.3339, 0.6202], ["Si", 0.3362, 0.6661, 0.6193], ["Si", 0.3355, 0.1675, 0.6211], ["Si", 0.5043, 0.4992, 0.6193], ["Si", 0.6609, 0.8288, 0.6209], ["Si", 0.5038, 0.998, 0.6206], ["Si", 0.6681, 0.3325, 0.6193], ["Si", 0.8336, 0.6636, 0.6213], ["Si", 0.8369, 0.1726, 0.6204], ["C", 0.1681, 0.668, 0.6074], ["C", 0.3357, 0.0007, 0.6074], ["C", 0.1655, 0.1628, 0.6074], ["C", 0.3368, 0.4995, 0.6056], ["C", 0.5003, 0.8323, 0.6051], ["C", 0.5009, 0.3316, 0.6056], ["C", 0.6695, 0.6671, 0.6065], ["C", 0.8318, 0.9998, 0.608], ["C", 0.6688, 0.1669, 0.6061], ["C", 0.8357, 0.4997, 0.6062], ["C", 0.0004, 0.8315, 0.6076], ["C", 0.0051, 0.3349, 0.6063], ["Si", 0.1666, 0.6672, 0.5639], ["Si", 0.3335, 0.0001, 0.564], ["Si", 0.1661, 0.1654, 0.564], ["Si", 0.334, 0.4998, 0.5631], ["Si", 0.5002, 0.8332, 0.563], ["Si", 0.4998, 0.3326, 0.5631], ["Si", 0.6673, 0.6669, 0.5635], ["Si", 0.8328, 0.9999, 0.5641], ["Si", 0.6668, 0.1665, 0.5633], ["Si", 0.8339, 0.5003, 0.5634], ["Si", 0.0, 0.8329, 0.5641], ["Si", 0.001, 0.3336, 0.5634], ["C", 0.1667, 0.5, 0.5491], ["C", 0.3333, 0.8333, 0.5491], ["C", 0.1667, 1.0, 0.5491], ["C", 0.3333, 0.3333, 0.5491], ["C", 0.5, 0.6667, 0.5491], ["C", 0.5, 0.1667, 0.5491], ["C", 0.6667, 0.5, 0.5491], ["C", 0.8333, 0.8333, 0.5491], ["C", 0.6667, 1.0, 0.5491], ["C", 0.8333, 0.3333, 0.5491], ["C", 0.0, 0.6667, 0.5491], ["C", 0.0, 0.1667, 0.5491], ["Si", 0.1667, 0.5, 0.5063], ["Si", 0.3333, 0.8333, 0.5063], ["Si", 0.1667, 1.0, 0.5063], ["Si", 0.3333, 0.3333, 0.5063], ["Si", 0.5, 0.6667, 0.5063], ["Si", 0.5, 0.1667, 0.5063], ["Si", 0.6667, 0.5, 0.5063], ["Si", 0.8333, 0.8333, 0.5063], ["Si", 0.6667, 1.0, 0.5063], ["Si", 0.8333, 0.3333, 0.5063], ["Si", 0.0, 0.6667, 0.5063], ["Si", 0.0, 0.1667, 0.5063], ["C", 0.1667, 0.6667, 0.492], ["C", 0.3333, 0.0, 0.492], ["C", 0.1667, 0.1667, 0.492], ["C", 0.3333, 0.5, 0.492], ["C", 0.5, 0.8333, 0.492], ["C", 0.5, 0.3333, 0.492], ["C", 0.6667, 0.6667, 0.492], ["C", 0.8333, 0.0, 0.492], ["C", 0.6667, 0.1667, 0.492], ["C", 0.8333, 0.5, 0.492], ["C", 0.0, 0.8333, 0.492], ["C", 0.0, 0.3333, 0.492], ["Si", 0.1667, 0.6667, 0.4493], ["Si", 0.3333, 0.0, 0.4493], ["Si", 0.1667, 0.1667, 0.4493], ["Si", 0.3333, 0.5, 0.4493], ["Si", 0.5, 0.8333, 0.4493], ["Si", 0.5, 0.3333, 0.4493], ["Si", 0.6667, 0.6667, 0.4493], ["Si", 0.8333, 0.0, 0.4493], ["Si", 0.6667, 0.1667, 0.4493], ["Si", 0.8333, 0.5, 0.4493], ["Si", 0.0, 0.8333, 0.4493], ["Si", 0.0, 0.3333, 0.4493], ["C", 1.0, 0.5, 0.4352], ["C", 0.1667, 0.8333, 0.4352], ["C", 0.0, 0.0, 0.4352], ["C", 0.1667, 0.3333, 0.4352], ["C", 0.3333, 0.6667, 0.4352], ["C", 0.3333, 0.1667, 0.4352], ["C", 0.5, 0.5, 0.4352], ["C", 0.6667, 0.8333, 0.4352], ["C", 0.5, 1.0, 0.4352], ["C", 0.6667, 0.3333, 0.4352], ["C", 0.8333, 0.6667, 0.4352], ["C", 0.8333, 0.1667, 0.4352], ["Si", 1.0, 0.5, 0.3923], ["Si", 0.1667, 0.8333, 0.3923], ["Si", 0.0, 0.0, 0.3923], ["Si", 0.1667, 0.3333, 0.3923], ["Si", 0.3333, 0.6667, 0.3923], ["Si", 0.3333, 0.1667, 0.3923], ["Si", 0.5, 0.5, 0.3923], ["Si", 0.6667, 0.8333, 0.3923], ["Si", 0.5, 1.0, 0.3923], ["Si", 0.6667, 0.3333, 0.3923], ["Si", 0.8333, 0.6667, 0.3923], ["Si", 0.8333, 0.1667, 0.3923], ["C", 0.1667, 0.6667, 0.378], ["C", 0.3333, 0.0, 0.378], ["C", 0.1667, 0.1667, 0.378], ["C", 0.3333, 0.5, 0.378], ["C", 0.5, 0.8333, 0.378], ["C", 0.5, 0.3333, 0.378], ["C", 0.6667, 0.6667, 0.378], ["C", 0.8333, 0.0, 0.378], ["C", 0.6667, 0.1667, 0.378], ["C", 0.8333, 0.5, 0.378], ["C", 0.0, 0.8333, 0.378], ["C", 0.0, 0.3333, 0.378], ["H", 0.1667, 0.6667, 0.3538], ["H", 0.3333, 0.0, 0.3538], ["H", 0.1667, 0.1667, 0.3538], ["H", 0.3333, 0.5, 0.3538], ["H", 0.5, 0.8333, 0.3538], ["H", 0.5, 0.3333, 0.3538], ["H", 0.6667, 0.6667, 0.3538], ["H", 0.8333, 0.0, 0.3538], ["H", 0.6667, 0.1667, 0.3538], ["H", 0.8333, 0.5, 0.3538], ["H", 0.0, 0.8333, 0.3538], ["H", 0.0, 0.3333, 0.3538], ["Si", 0.9971, 0.4982, 0.0002], ["Si", 0.1634, 0.8319, 0.0005], ["Si", 0.9991, 0.0002, 0.9998], ["Si", 0.166, 0.3338, 0.0009], ["Si", 0.3303, 0.6633, 0.9994], ["Si", 0.3304, 0.1642, 0.0005], ["Si", 0.5004, 0.5036, 0.9983], ["Si", 0.6682, 0.8368, 0.998], ["Si", 0.4974, 0.9981, 0.9992], ["Si", 0.6648, 0.3349, 0.9986], ["Si", 0.831, 0.6672, 0.9993], ["Si", 0.8268, 0.1676, 0.0], ["C", 0.1648, 0.6657, 0.0138], ["C", 0.3314, 0.9982, 0.014], ["C", 0.165, 0.1665, 0.0142], ["C", 0.3332, 0.5001, 0.0141], ["C", 0.4989, 0.8319, 0.0128], ["C", 0.4979, 0.3347, 0.0129], ["C", 0.6655, 0.6689, 0.0131], ["C", 0.8328, 0.0017, 0.0134], ["C", 0.6613, 0.1666, 0.0141], ["C", 0.8317, 0.5001, 0.0136], ["C", 0.9982, 0.8336, 0.014], ["C", 0.998, 0.3326, 0.014], ["Si", 0.1663, 0.6665, 0.0568], ["Si", 0.3332, 0.9997, 0.0569], ["Si", 0.1662, 0.1665, 0.057], ["Si", 0.3338, 0.5002, 0.0568], ["Si", 0.5, 0.8329, 0.0563], ["Si", 0.4997, 0.3337, 0.0563], ["Si", 0.6661, 0.6671, 0.0563], ["Si", 0.8331, 0.9999, 0.0565], ["Si", 0.6653, 0.1666, 0.0567], ["Si", 0.8329, 0.4998, 0.0566], ["Si", 0.9995, 0.8333, 0.0568], ["Si", 0.9995, 0.3331, 0.0569], ["C", 0.1667, 0.5, 0.0711], ["C", 0.3333, 0.8333, 0.0711], ["C", 0.1667, 1.0, 0.0711], ["C", 0.3333, 0.3333, 0.0711], ["C", 0.5, 0.6667, 0.0711], ["C", 0.5, 0.1667, 0.0711], ["C", 0.6667, 0.5, 0.0711], ["C", 0.8333, 0.8333, 0.0711], ["C", 0.6667, 1.0, 0.0711], ["C", 0.8333, 0.3333, 0.0711], ["C", 0.0, 0.6667, 0.0711], ["C", 0.0, 0.1667, 0.0711], ["Si", 0.1667, 0.5, 0.114], ["Si", 0.3333, 0.8333, 0.114], ["Si", 0.1667, 1.0, 0.114], ["Si", 0.3333, 0.3333, 0.114], ["Si", 0.5, 0.6667, 0.114], ["Si", 0.5, 0.1667, 0.114], ["Si", 0.6667, 0.5, 0.114], ["Si", 0.8333, 0.8333, 0.114], ["Si", 0.6667, 1.0, 0.114], ["Si", 0.8333, 0.3333, 0.114], ["Si", 0.0, 0.6667, 0.114], ["Si", 0.0, 0.1667, 0.114], ["C", 0.1667, 0.6667, 0.1282], ["C", 0.3333, 0.0, 0.1282], ["C", 0.1667, 0.1667, 0.1282], ["C", 0.3333, 0.5, 0.1282], ["C", 0.5, 0.8333, 0.1282], ["C", 0.5, 0.3333, 0.1282], ["C", 0.6667, 0.6667, 0.1282], ["C", 0.8333, 0.0, 0.1282], ["C", 0.6667, 0.1667, 0.1282], ["C", 0.8333, 0.5, 0.1282], ["C", 0.0, 0.8333, 0.1282], ["C", 0.0, 0.3333, 0.1282], ["Si", 0.1667, 0.6667, 0.171], ["Si", 0.3333, 0.0, 0.171], ["Si", 0.1667, 0.1667, 0.171], ["Si", 0.3333, 0.5, 0.171], ["Si", 0.5, 0.8333, 0.171], ["Si", 0.5, 0.3333, 0.171], ["Si", 0.6667, 0.6667, 0.171], ["Si", 0.8333, 0.0, 0.171], ["Si", 0.6667, 0.1667, 0.171], ["Si", 0.8333, 0.5, 0.171], ["Si", 0.0, 0.8333, 0.171], ["Si", 0.0, 0.3333, 0.171], ["C", 1.0, 0.5, 0.1851], ["C", 0.1667, 0.8333, 0.1851], ["C", 0.0, 0.0, 0.1851], ["C", 0.1667, 0.3333, 0.1851], ["C", 0.3333, 0.6667, 0.1851], ["C", 0.3333, 0.1667, 0.1851], ["C", 0.5, 0.5, 0.1851], ["C", 0.6667, 0.8333, 0.1851], ["C", 0.5, 1.0, 0.1851], ["C", 0.6667, 0.3333, 0.1851], ["C", 0.8333, 0.6667, 0.1851], ["C", 0.8333, 0.1667, 0.1851], ["Si", 1.0, 0.5, 0.2279], ["Si", 0.1667, 0.8333, 0.2279], ["Si", 0.0, 0.0, 0.2279], ["Si", 0.1667, 0.3333, 0.2279], ["Si", 0.3333, 0.6667, 0.2279], ["Si", 0.3333, 0.1667, 0.2279], ["Si", 0.5, 0.5, 0.2279], ["Si", 0.6667, 0.8333, 0.2279], ["Si", 0.5, 1.0, 0.2279], ["Si", 0.6667, 0.3333, 0.2279], ["Si", 0.8333, 0.6667, 0.2279], ["Si", 0.8333, 0.1667, 0.2279], ["C", 0.1667, 0.6667, 0.2422], ["C", 0.3333, 0.0, 0.2422], ["C", 0.1667, 0.1667, 0.2422], ["C", 0.3333, 0.5, 0.2422], ["C", 0.5, 0.8333, 0.2422], ["C", 0.5, 0.3333, 0.2422], ["C", 0.6667, 0.6667, 0.2422], ["C", 0.8333, 0.0, 0.2422], ["C", 0.6667, 0.1667, 0.2422], ["C", 0.8333, 0.5, 0.2422], ["C", 0.0, 0.8333, 0.2422], ["C", 0.0, 0.3333, 0.2422], ["H", 0.1667, 0.6667, 0.2664], ["H", 0.3333, 0.0, 0.2664], ["H", 0.1667, 0.1667, 0.2664], ["H", 0.3333, 0.5, 0.2664], ["H", 0.5, 0.8333, 0.2664], ["H", 0.5, 0.3333, 0.2664], ["H", 0.6667, 0.6667, 0.2664], ["H", 0.8333, 0.0, 0.2664], ["H", 0.6667, 0.1667, 0.2664], ["H", 0.8333, 0.5, 0.2664], ["H", 0.0, 0.8333, 0.2664], ["H", 0.0, 0.3333, 0.2664], ["O", 0.7575, 0.639, 0.7217], ["O", 0.4888, 0.9901, 0.9617], ["Er", 0.3753, 0.0134, 0.6887], ["Ti", 0.7437, 0.7889, 0.7399], ["Er", 0.9961, 0.8129, 0.6926], ["O", 0.8628, 0.4013, 0.8301], ["Ti", 0.5076, 0.3182, 0.8035], ["O", 0.0071, 0.0034, 0.9619], ["Ti", 0.3135, 0.5816, 0.8738], ["Er", 0.5811, 0.1706, 0.93], ["Er", 0.3195, 0.8114, 0.9311], ["Ti", 0.3423, 0.3471, 0.6807], ["O", 0.2911, 0.7291, 0.8179], ["O", 0.977, 0.9766, 0.6597], ["O", 0.7888, 0.4156, 0.8941], ["O", 0.4035, 0.549, 0.7057], ["O", 0.8652, 0.1892, 0.7149], ["Er", 0.078, 0.5401, 0.8088], ["O", 0.6024, 0.1994, 0.7939], ["O", 0.6554, 0.4702, 0.7719], ["O", 0.0077, 0.3026, 0.9146], ["O", 0.1728, 0.3409, 0.9632], ["O", 0.0322, 0.6721, 0.7286], ["O", 0.4512, 0.5774, 0.854], ["Ti", 0.1941, 0.1041, 0.7449], ["O", 0.1312, 0.6098, 0.9123], ["O", 0.8068, 0.4311, 0.7083], ["O", 0.0932, 0.1024, 0.8507], ["O", 0.1958, 0.3388, 0.6573], ["O", 0.2278, 0.605, 0.7661], ["O", 0.8298, 0.7652, 0.8346], ["O", 0.7622, 0.8936, 0.8955], ["O", 0.8264, 0.6506, 0.6592], ["O", 0.1155, 0.9955, 0.7847], ["Er", 0.3004, 0.101, 0.8726], ["O", 0.135, 0.4755, 0.8545], ["O", 0.4384, 0.9174, 0.7733], ["Er", 0.6015, 0.9474, 0.8648], ["O", 0.515, 0.4895, 0.6566], ["O", 0.8467, 0.1917, 0.6579], ["O", 0.8301, 0.6678, 0.9628], ["O", 0.3272, 0.0074, 0.9151], ["O", 0.6133, 0.4382, 0.8366], ["O", 0.3542, 0.1741, 0.8249], ["Er", 0.1673, 0.2121, 0.8086], ["O", 0.5104, 0.993, 0.6571], ["Ti", 0.1294, 0.4638, 0.9356], ["Ti", 0.5923, 0.0897, 0.7588], ["O", 0.1606, 0.8325, 0.9626], ["O", 0.3176, 0.6519, 0.9619], ["Ti", 0.8418, 0.5387, 0.7536], ["O", 0.9971, 0.488, 0.658], ["O", 0.9648, 0.6568, 0.7875], ["O", 0.0247, 0.8283, 0.9101], ["O", 0.9072, 0.9258, 0.7207], ["O", 0.1097, 0.8606, 0.8359], ["O", 0.481, 0.2957, 0.8974], ["Er", 0.3377, 0.326, 0.9339], ["O", 0.3428, 0.1809, 0.6592], ["O", 0.711, 0.1189, 0.9005], ["Ti", 0.4274, 0.7509, 0.7884], ["O", 0.7764, 0.1218, 0.7688], ["Ti", 0.9092, 0.3558, 0.6885], ["Er", 0.81, 0.0014, 0.6855], ["O", 0.8891, 0.4046, 0.7648], ["Ti", 0.6827, 0.4747, 0.6838], ["Er", 0.9143, 0.602, 0.9285], ["Ti", 0.1775, 0.6305, 0.7285], ["Er", 0.9021, 0.3136, 0.8733], ["Ti", 0.9643, 0.2697, 0.7505], ["O", 0.6998, 0.6025, 0.8999], ["O", 0.8112, 0.7966, 0.7784], ["Er", 0.9435, 0.8977, 0.8715], ["O", 0.4016, 0.4135, 0.7978], ["O", 0.6439, 0.8192, 0.6582], ["Er", 0.6186, 0.6434, 0.813], ["O", 0.8092, 0.1673, 0.9637], ["O", 0.1927, 0.9747, 0.7186], ["O", 0.0108, 0.3079, 0.7989], ["O", 0.3171, 0.1532, 0.9631], ["O", 0.3477, 0.6643, 0.6558], ["O", 0.2555, 0.2606, 0.7158], ["O", 0.3079, 0.4883, 0.9102], ["Ti", 0.9736, 0.8196, 0.8042], ["O", 0.4345, 0.0051, 0.8551], ["O", 0.3679, 0.2074, 0.7639], ["Ti", 0.6455, 0.4434, 0.8786], ["Ti", 0.4649, 0.724, 0.6889], ["O", 0.1594, 0.1224, 0.9105], ["Er", 0.4478, 0.4432, 0.7461], ["Ti", 0.1474, 0.9806, 0.936], ["O", 0.0863, 0.2013, 0.7587], ["Ti", 0.8068, 0.2399, 0.8078], ["O", 0.001, 0.4952, 0.9624], ["O", 0.0675, 0.433, 0.7172], ["O", 0.1718, 0.8492, 0.6598], ["O", 0.6798, 0.8503, 0.9604], ["O", 0.7867, 0.1301, 0.84], ["O", 0.5678, 0.82, 0.8178], ["Er", 0.3201, 0.951, 0.8136], ["O", 0.673, 0.3401, 0.6566], ["O", 0.5256, 0.6656, 0.7675], ["O", 0.6639, 0.3382, 0.9616], ["O", 0.4978, 0.5103, 0.9607], ["Er", 0.865, 0.0672, 0.9311], ["O", 0.4462, 0.7702, 0.8963], ["O", 0.6308, 0.8456, 0.7162], ["Er", 0.5884, 0.6991, 0.9244], ["O", 0.5476, 0.1148, 0.723], ["O", 0.3364, 0.7775, 0.7086], ["O", 0.5223, 0.3773, 0.7058]]}, "definitions": "The barrier for holes is the channel's valence edge less the insulator's, and that for electrons is the insulator's conduction edge less the channel's. By our own rule, the glass's valence edge passes over one filled level for every 20 anions, which in oxides usually puts it 0.2 to 0.7 eV under the highest, and with nitrogen can put it further. Its conduction edge passes over up to as many empty levels that are spread over fewer than ten atoms.", "run_times": ["r²SCAN and HSE06 on the channel's crystal in our DFT code (8 atoms): 8 s on 16 vCPUs (Intel Xeon).", "melt, quench and vibrations of the glass with PET-MAD, 6 runs (99 atoms): 1,523 to 1,860 s each on 4 vCPUs (AMD EPYC).", "r²SCAN relaxation of the glass in our DFT code, 6 runs (99 atoms): 269 to 565 s each on 16 vCPUs (Intel Xeon).", "levels of the glass in our DFT code, once with HSE06 and twice with dielectric-dependent PBE0, 6 runs (99 atoms): 310 to 851 s each on 16 vCPUs (Intel Xeon).", "melt and quench of the insulator on the channel with PET-MAD, 10 runs (279 atoms): 729 to 2,580 s each on 16 vCPUs (AMD EPYC, Intel Xeon).", "r²SCAN relaxation of the stack in our DFT code, 10 runs (375 atoms): 301 to 792 s each on 16 vCPUs (Intel Xeon)."]}